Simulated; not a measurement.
{"formula": "La3ScAl2O9", "space_group": "P-3m1", "property": "band gap under pressure", "method": {"name": "r²SCAN, from cells of slightly less and more volume with the shape and atoms relaxed, at 0 K", "program": "dft", "known_error": "In our tests of r²SCAN on nine mostly stiff crystals without moments, the gap's dE/d ln V was on average 1.0 eV from the measured one and its dE/dP 7 meV per GPa, though a soft crystal's error per GPa can be many times that."}, "notes": ["The remaining notes are on the crystal's structure and ground state.", "The gap in r²SCAN is typically 20 to 30% too narrow, by our tests."], "caution": "Some of these results are doubtful; see the notes after them.", "values": {"gap_slope_with_pressure_meV_per_GPa": 10.4, "gap_slope_with_log_volume_eV": -2.01, "least_direct_gap_slope_with_log_volume_eV": -0.92, "hydrostatic_bulk_modulus_GPa": 194}, "structure": {"cell": {"a": 5.464, "c": 6.724}, "sites": [["La", "1a", 0, 0, 0], ["La", "2d", "1/3", "2/3", 0.325], ["Sc", "1b", 0, 0, 0.5], ["Al", "2d", "1/3", "2/3", 0.8386], ["O", "3e", 0.5, 0, 0], ["O", "6i", 0.173, 0.827, 0.6782]], "relaxed_in": "r²SCAN", "starting_structure": "a calculated one from the Alexandria database"}, "ground_state": {"method": "r²SCAN", "program": "dft", "energy_above_hull_meV_per_atom": 51, "band_gap_eV": 3.78, "magnetic_order": "none"}, "notes_on_the_results": {"notes": ["With 2% less and more volume (steps of 0.02 in ln V), and the shape and atoms relaxed, the pressure changes by +4.06 and −3.70 GPa, which is a bulk modulus of 194 GPa. Each 1% of volume changes a by 0.32% and c by 0.36%.", "The r²SCAN gap changes by +40 meV when squeezed and by −40 meV when stretched, so dE/d ln V is −2.01 eV and dE/dP is 10.4 meV per GPa.", "The least direct gap changes by +18 meV when squeezed and by −19 meV when stretched, so its dE/d ln V is −0.92 eV and its dE/dP is 4.7 meV per GPa.", "A slope of under 1 eV in the volume is within the method's error, so even its sign is unsure."]}, "run_times": {"this_property": ["r²SCAN relaxation in a fixed cell, 5 runs (15 atoms, 288 k-points): from 8 s (1 step) to 15 s (4 steps) on 16 vCPUs, summing to 51 s.", "r²SCAN single point with band energies, 3 runs (15 atoms, 72 k-points, bands at 44 k-points): 8 to 15 s each on 4 vCPUs, summing to 38 s.", "Together these used 16 vCPU-minutes."]}}